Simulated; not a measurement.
{"formula": "Na3Sc2(PO4)3", "space_group": "Cc", "property": "spin–orbit splittings at the band edges", "method": {"name": "r²SCAN with spin–orbit coupling", "program": "dft", "known_error": "In our tests on 11 semiconductors with no atom heavier than tellurium, r²SCAN's split-off energies were typically 5% under the measured ones (in Carrier and Wei, arXiv:cond-mat/0403409), while its gaps are usually too narrow, and its spin splittings have had only one test against measurement (Sakano et al., arXiv:1205.3005)."}, "notes": ["The bands, and so the gap, were made self-consistent with spin–orbit coupling, with no atom moved.", "Coordinates of k are in the reciprocal axes of the conventional cell.", "The remaining notes are on the crystal's structure and ground state.", "The gap in r²SCAN is typically 20 to 30% too narrow, by our tests."], "values": {"r²SCAN_gap_without_the_coupling_eV": 5.4, "r²SCAN_gap_with_the_coupling_eV": 5.4, "valence_top_at": "Γ", "conduction_bottom_at": "zone-boundary point k = (1, 0, 0)", "valence_spin_splitting_meV": 0, "valence_spin_splitting_coefficient_α_eV_Å": "under 0.05", "conduction_spin_splitting_meV": 0, "conduction_spin_splitting_coefficient_α_eV_Å": "under 0.05"}, "structure": {"cell": {"a": 15.402, "b": 8.931, "c": 9.108, "beta": 123.4}, "sites": [["Na", "4a", 0, 0.075, 0], ["Na", "4a", 0.1398, 0.3514, 0.7616], ["Na", "4a", 0.3339, 0.1098, 0.0841], ["Sc", "4a", 0.2274, 0.2531, 0.2667], ["Sc", "4a", 0.4261, 0.247, 0.8708], ["P", "4a", 0.1866, 0.1096, 0.5823], ["P", "4a", 0.3308, 0.4543, 0.0719], ["P", "4a", 0.4686, 0.1095, 0.5602], ["O", "4a", 0.072, 0.3136, 0.1208], ["O", "4a", 0.0813, 0.1787, 0.5265], ["O", "4a", 0.1814, 0.0607, 0.1039], ["O", "4a", 0.2129, 0.1336, 0.4448], ["O", "4a", 0.2539, 0.348, 0.0781], ["O", "4a", 0.2672, 0.4506, 0.4045], ["O", "4a", 0.27, 0.1815, 0.7602], ["O", "4a", 0.3845, 0.1831, 0.3856], ["O", "4a", 0.3903, 0.4472, 0.7361], ["O", "4a", 0.4111, 0.3601, 0.0615], ["O", "4a", 0.4409, 0.1271, 0.6972], ["O", "4a", 0.4759, 0.0603, 0.0397]], "relaxed_in": "r²SCAN", "starting_structure": "a calculated one from the Materials Project"}, "ground_state": {"method": "r²SCAN", "program": "dft", "energy_above_hull_meV_per_atom": 0, "magnetic_order": "none"}, "notes_on_the_results": {"notes": ["Without the coupling, neither edge is a threefold level that lies clear of the other bands, so no split-off energy is given.", "Spins at the valence edge: the band's two branches lie within 1 meV of each other. Near Γ they have no splitting that is linear in k, or one with a coefficient under 0.05 eV Å. The fit gives about 0.012, which is too small to be resolved here.", "Spins at the conduction edge: the band's two branches lie within 1 meV of each other. Near the zone-boundary point k = (1, 0, 0) they have no splitting that is linear in k, or one with a coefficient under 0.05 eV Å."]}, "run_times": {"this_property": ["r²SCAN+SOC single point with band energies (40 atoms, 24 k-points, with a search for the band edges over many further k-points): 2.5 min on 16 vCPUs (AMD EPYC)."]}}